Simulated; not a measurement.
{"formula": "BiGeTe3", "space_group": "P2_1/m", "property": "plasma frequency and Fermi velocity", "method": {"name": "r²SCAN+rVV10", "program": "The DFT code and BoltzTraP2 26.3.1", "known_error": "In our tests on 28 metals, its plasma frequencies missed the measured ones by 13% in the median and were mostly too high, most of all in the magnets Fe and FeSn, at 1.7 and 2.6 times the measured."}, "notes": ["BoltzTraP2 interpolated the bands from 1309 irreducible k-points. The sums over the Fermi surface are at 300 K, without spin–orbit coupling. The plasma frequency is Drude's, unscreened. All electrons are taken to have one mean free path λ, which isn't calculated. Correlations that make electrons heavier are left out."], "caution": "The crystal's structure or ground state is in some doubt; see the notes after the results.", "structure": {"cell": {"a": 7.369, "b": 4.069, "c": 10.557, "beta": 86.23}, "sites": [["Bi", "2e", 0.0712, 0.25, 0.1748], ["Ge", "2e", 0.4111, 0.25, 0.7813], ["Te", "2e", 0.1155, 0.25, 0.6409], ["Te", "2e", 0.4034, 0.25, 0.3493], ["Te", "2e", 0.7285, 0.25, 1.0155]], "relaxed_in": "r²SCAN+rVV10", "starting_structure": "a calculated one from the Alexandria database"}, "values": {"plasma_frequency_eV": 2.74, "rms_fermi_velocity_1e5_m_per_s": 5.53, "resistivity_times_mean_free_path_1e-16_ohm_m2": 38.1, "lowest_plasma_frequency_eV": 1.22, "highest_plasma_frequency_eV": 3.48, "resistivity_times_mean_free_path_along_best_axis_1e-16_ohm_m2": 23.3, "resistivity_times_mean_free_path_along_worst_axis_1e-16_ohm_m2": 158}, "ground_state": {"method": "r²SCAN+rVV10", "program": "dft", "energy_above_hull_meV_per_atom": 84, "magnetic_order": "none"}, "notes_on_the_results": {"notes": ["The plasma frequency is 3.48 eV along b, 2.98 at 7° from [10−1] and 1.22 at 14° from [101], with a root mean square of 2.74. On their own k-mesh, these sums have 0.30 states per eV and atom at the Fermi level.", "The resistivity times λ is 23.3 × 10⁻¹⁶ Ω m² along b, 33.9 at 6° from [10−1] and 158 at 14° from [101], with a harmonic mean of 38.1.", "The remaining notes are on the crystal's structure and ground state.", "The crystal's relaxation moved far from the starting structure.", "The crystal lies 84 meV per atom above another structure of this formula, one built by analogy with a form of SnGeTe₃, in space group P-31m."]}, "run_times": {"this_property": ["r²SCAN+rVV10 single point with band energies, 7 runs (10 atoms, 144 k-points): from 13 s (bands at 72 k-points) to 58 s (bands at 1,309 k-points) on 16 vCPUs (AMD EPYC), summing to 3.2 min.", "BoltzTraP2, band interpolation and Boltzmann transport, 4 runs (10 atoms, 4 bands): from 2 s (72 irreducible k-points) to 9 s (1,309 irreducible k-points) on 4 vCPUs (Intel Xeon), summing to 17 s.", "Together these used 52 vCPU-minutes."]}}